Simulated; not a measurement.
{"formula": "Ni12Cu2Si7", "space_group": "P-6", "property": "optical response and colour of a metal", "method": {"name": "r²SCAN", "program": "dft", "known_error": "In our tests on 21 metals, its reflectance near 633 nm missed the measured one by 4 percentage points in the median, but by 19 to 28 in copper, TiN and AuAl₂, and in an earlier test by 38 in VN."}, "notes": ["The spectrum is that of independent particles, without local fields or spin–orbit coupling. The free electrons' damping isn't calculated, but taken as 0.1 eV. The transitions between bands are smeared by 0.1 eV, and their lifetimes, which would smooth peaks and dips, are left out.", "A reflectance is a flat surface's at normal incidence, and the colour is that of its mirror reflection in daylight. They and ε are means over polarisations. The film is free-standing and has that mean ε, and the sunlight is AM1.5G. The sphere is far smaller than the wavelength, and a value for a range is a mean over photon energy.", "The lowest plasmon is taken as the first energy at which ε₁ rises through zero with an ε₂ under 2, or under 5 if that zero is sharp. The strongest peak of energy loss can lie far higher. Over 8 eV ε₁ often grazes zero, so the plasmon can be many eV wide, and another zero could have counted. Its energy hasn't been tested against measurement."], "values": {"unscreened_plasma_energy_of_free_electrons_eV": 4.26, "least_unscreened_plasma_energy_over_polarisations_eV": 3.97, "polarisation_of_plasmon_and_onset": "along c", "lowest_plasmon_eV": 19.3, "interband_onset_eV": null, "reflectance_percent": {"450 nm": 45, "550 nm": 52, "633 nm": 55, "650 nm": 56}, "permittivity_at_633_nm": {"ε1": -2.6, "ε2": 18}, "interband_ε2": {"0.5 eV": 39, "0.75 eV": 34, "1 eV": 26, "1.25 eV": 24, "1.5 eV": 23, "2 eV": 17, "3 eV": 9.2, "5 eV": 10}, "plasmonic_quality_−ε1/ε2_at_633_nm": 0.14, "colour_CIELAB": {"L*": 77, "a*": 0, "b*": 7, "C*": 7}, "sunlight_absorbed_by_an_opaque_piece_percent": 43, "daylight_through_a_10_nm_film_percent": 29, "width_of_hyperbolic_range_eV": 0.0, "absorption_of_a_small_sphere_in_water_um2_per_um3": {"400 to 700 nm": 19, "700 to 1350 nm": 6.0}, "mean_interband_ε2_from_800_to_2500_nm": 29}, "structure": {"cell": {"a": 9.948, "c": 2.681}, "sites": [["Ni", "3j", 0.1275, 0.4202, 0], ["Ni", "3j", 0.4092, 0.2442, 0], ["Ni", "3k", 0.0475, 0.7992, 0.5], ["Ni", "3k", 0.5129, 0.0981, 0.5], ["Cu", "1a", 0, 0, 0], ["Cu", "1d", "1/3", "2/3", 0.5], ["Si", "1e", "2/3", "1/3", 0], ["Si", "3j", 0.0847, 0.625, 0], ["Si", "3k", 0.2482, 0.0416, 0.5]], "relaxed_in": "r²SCAN", "starting_structure": "a calculated one from the Alexandria database"}, "ground_state": {"method": "r²SCAN", "program": "dft", "energy_above_hull_meV_per_atom": 26, "magnetic_order": "none"}, "notes_on_the_results": {"notes": ["The free electrons' plasma energy is 4.26 eV (4.0 across c and 4.8 along c). The plasmon is given for light polarised along c, where the crystal conducts best. That polarisation's ε₁ first rises through zero at 1.05 eV, but with an ε₂ of 9.3 that is too damped to count as a plasmon. The lowest zero that is sharp, or has little loss, is the plasmon at 19.30 eV.", "Up to 8 eV, the mean ε₂ of the transitions between bands has a local peak of 11 at 6.0 eV. For light polarised along c, the ε₂ of the transitions between bands is already over 1 at 0.3 eV, the lowest energy that is looked at, so no onset is given. A clear window, in which it stays under 1 just above the plasmon, is looked for only where the plasmon lies under 5 eV.", "At 633 nm, by axis, ε is −4.9 + 18i across c and 2.1 + 18i along c. Depending on the polarisation, it reflects 58% across c and 50% along c, a contrast of 8 points.", "The absorption of a small sphere of it in water has no strong, clear peak between 0.5 and 5 eV, but rises to 39 μm² per μm³ by 5 eV. The sphere's plasmon needs ε₁ near −3.5 and a small ε₂.", "From 1.05 eV to 2.25 eV, ε₁ is negative for one polarisation and positive for another, and that is the widest of several such stretches. But to count as hyperbolic it has to be larger in size than ε₂ in both, and no such range is 0.05 eV wide. Within that stretch it comes nearest at 1.14 eV, where ε is −12 + 33i across c and 4.0 + 11i along c."]}, "run_times": {"this_property": ["r²SCAN single point with independent-particle optics (21 atoms, 400 k-points, 281 bands, k·p interpolation between the k-points): 3.9 min on 16 vCPUs (Intel Xeon)."]}}